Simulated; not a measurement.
{"formula": "BaSr3Cl8", "space_group": "Pm-3m", "property": "relaxed structure and formation energy", "method": {"name": "r²SCAN+rVV10", "program": "dft"}, "notes": ["A learned potential took the relaxation's first steps, and DFT finished it. No distortion of lower symmetry was looked for, except any that an order of spins or orbitals brings, so the crystal may be unstable against one.", "The hull is built from a list of measured and predicted phases of these elements, in the same method. Most of those were relaxed by a learned potential and then loosely by DFT, which in a few left the potential's cell as it was.", "The formation energy is relative to bcc Ba, fcc Sr (ferromagnetic in r²SCAN+rVV10, unlike the real metal; the moments lower that metal by about 8 meV per Sr atom) and Cl₂ molecules.", "The gap of a halide in r²SCAN+rVV10 is typically 25 to 35% too narrow, by our tests."], "structure": {"cell": {"a": 7.039}, "sites": [["Ba", "1a", 0, 0, 0], ["Sr", "3c", 0, 0.5, 0.5], ["Cl", "8g", 0.2552, 0.2552, 0.2552]], "relaxed_in": "r²SCAN+rVV10", "before_relaxation": {"source": "a calculated one from the Alexandria database", "space_group": "Pm-3m", "cell": {"a": 7.142}, "sites": [["Ba", "1a", 0, 0, 0], ["Sr", "3c", 0, 0.5, 0.5], ["Cl", "8g", 0.2553, 0.2553, 0.2553]]}}, "values": {"formation_energy_eV_per_atom": -2.939, "energy_above_hull_meV_per_atom": 19, "cohesive_energy_eV_per_atom": 4.49, "band_gap_eV": 5.71, "gap_is_direct": true, "least_direct_gap_eV": 5.71, "density_g_per_cm3": 3.26, "volume_Å3_per_atom": 29.06, "magnetic_order": "none", "dimensions_of_bonding": 3, "is_polar": false, "nearest_neighbours_Å": {"Sr–Cl": 3.03, "Ba–Cl": 3.11}, "neighbours": {"Ba": "8 Cl at 3.11 Å [BaCl₈ cube]", "Sr": "8 Cl at 3.03 Å [SrCl₈ cube]", "Cl": "3 Sr at 3.03 Å and 1 Ba at 3.11 Å"}, "lowest_mixture_of_other_formulas": [{"formula": "SrCl2", "space_group": "Pnma", "share_of_atoms": 0.625, "formation_energy_eV_per_atom": -2.932, "structure_is_by_analogy": true}, {"formula": "Ba2SrCl6", "space_group": "P-62m", "share_of_atoms": 0.375, "formation_energy_eV_per_atom": -3.001, "structure_is_by_analogy": true}], "energy_above_that_mixture_meV_per_atom": 19}, "notes_on_the_results": {"notes": ["Through its 8 Cl, Ba shares edges with 12 Sr. Through its 8 Cl, Sr shares edges with 4 Ba and 8 Sr.", "The SrCl₂ in the mixture lies 9 meV per atom below a measured form, which is in space group Fm-3m (COD 1541509).", "Another structure of this formula, one from Alexandria in space group I4/mmm, lies 1 meV per atom below the crystal, which counts as a tie, and has nearly the same volume.", "No moments survive from a start with parallel spins.", "The band gap is direct, at Γ."], "on_the_method": {"known_error": "On compounds with a large volume per atom in our tests, it missed measured formation enthalpies by 0.06 eV per atom and volumes by 1.7% on average. Its competing phases and elements may have used any of our builds. Put on one zero, their energies agreed within 0.13 meV per atom in nine of ten, but about one magnetic run in fifty ended in another state."}}, "run_times": {"relaxation_and_ground_state": ["The learned potential PET-MAD, first guess at the structure, which DFT may not use (12 atoms): 9 s on 4 vCPUs (AMD EPYC).", "r²SCAN+rVV10 single point, 2 runs (12 atoms): 12 s (108 k-points) and 17 s (32 k-points, spin-polarised) on 4 vCPUs (Intel Xeon).", "r²SCAN+rVV10 relaxation (12 atoms, 32 k-points, 5 steps): 20 s on 4 vCPUs (Intel Xeon).", "r²SCAN+rVV10 single point with band energies, 2 runs (12 atoms, 32 k-points): 10 s (bands at 2 k-points) and 17 s (bands at 19 k-points) on 4 vCPUs (Intel Xeon).", "Together these used 5.7 vCPU-minutes."]}}